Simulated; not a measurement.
{"what": "The passage of one Pd atom through monolayer h-BN with a four-atom hole (one N and its three neighbours) whose 6 rim atoms each carry one H.", "series": ["Metals through monolayer h-BN with a four-atom hole (one N and its three neighbours) whose 6 rim atoms each carry one H (the metal changes)", "Pd through openings in monolayer h-BN (the opening changes)"], "method": "Plane-wave PAW DFT in our DFT code, with a smooth cutoff about 510 eV, Gaussian smearing of 0.01 eV, a dipole correction and a search for lower electronic states at each minimum and top. Structures, and every value that names no other method, are from r²SCAN+rVV10 on Γ alone, at its own lattice constant. The values of HSE06+rVV10, rev-vdW-DF2, RPBE are single points at those structures, and not their own minima or saddles. HSE06's rVV10 has our DFT code's own fitted damping. RPBE has no dispersion. The periodic cell is neutral, with one guest, and the sheet free-standing, with no substrate, metal film or field. Energies are static, with no zero-point or thermal terms, and with collinear spin and no spin–orbit coupling.", "search": "The learned potential PET-MAD-S 1.6 proposed the structures: it dropped the atom on up to ten spots of each face (or of one, where they're alike) and put it at 16 random places in the sheet, all within 3.1 Å of the defect's middle, and relaxed 4 ways through, of which 1 had its minima relaxed in DFT. The minima and tops given here were then relaxed in r²SCAN+rVV10, with every atom free and the cell fixed, the tops by a climbing elastic band. The atom was also dropped into the widest channel in r²SCAN+rVV10 itself. The path is the lowest over all those hops, which may be joined through copies by symmetry. Hops that looked far lower than the highest weren't climbed. No path was tried on which the atom stays behind in place of one of the sheet's, so a lower route may exist.", "lab_check": "The barriers are unchecked, as we found no measured one for a metal's passage through a known opening. Against related measurements, mostly on supported sheets or bulk crystals, r²SCAN+rVV10 missed two of our marks. Taking a top under the free atom's energy plus 0.3 eV as passable, it gave 4 of 5 reported outcomes (3 of them inferred with DFT's help), but not the only one that was blocked, Au at bilayer silica. For K on graphene it gave a binding 46% (0.46 eV) stronger, and a height just over 7% lower, than those on graphite, against marks of 25% and 7%. It met our marks on 6 bond lengths in graphene's holes (1.2% off on average; 4 are EXAFS fits of N-doped carbon powders) and on adatoms' sites and magnetism (5 of 6 right, but not Co's site).", "known_errors": "The search can miss a lower path or minimum. A second one, with other random starts and twice the effort, moved 5 of 58 random cases' barriers by over 0.1 eV: one down by 0.4 eV (53%), and four up by 8 to 14%. Another learned potential led DFT to a barrier over 0.1 eV lower in 2 of 27 (by 4 to 5%), and to such a deeper minimum in 1 of 28 (by 7% of its binding). Cells about twice as large moved 10 barriers by 0.05 eV on average (1.5% of their mean, but 45% of the smallest), and their binding energies by up to 7%, though the cases that depend most on the k-mesh weren't among them. In 4 cases VASP, on the same structures, differed by up to 0.02 eV in the barrier (at most 8%) and up to 0.13 eV in the binding energy (29% of that one).", "definitions": "A minimum counts if the guest has pulled none of the sheet's atoms from its place and lies within 3.9 Å of the defect's axis, or else only where no other was found. A landing is the lowest such one that an atom dropped from that side relaxed into, which can lie within the sheet, or at which the proposed paths stopped at over 0.5 Å from the middle on that side, if the way from there has the same top. A barrier is the path's top over that landing, so it leaves out the energy to get away again afterwards. The binding energy is the free atom's and the empty sheet's, less that of the deepest minimum that counts, which needn't lie on the path. A height is over the sheet's middle plane, as that lies about the atom. The solid metal is fcc Pd.", "empty_sheet": {"cell": "B33N35H6", "unstrained_lattice_constant_A": 2.499, "faces_are_alike": true, "widest_straight_channel_radius_to_the_nuclei_A": 1.78, "buckling_A": 1.79, "cell_moment_muB": {"r²SCAN+rVV10": 0.0, "HSE06+rVV10": 0.0, "rev-vdW-DF2": 0.0, "RPBE": 0.0}, "highest_filled_and_lowest_empty_level_from_the_upper_vacuum_eV": {"r²SCAN+rVV10": [-5.99, -0.99], "HSE06+rVV10": [-6.55, -1.15]}, "about": "This is the lowest form that was found from starts near the plain cut. One whose atoms have hopped to other sites could be lower.", "largest_move_as_the_opening_relaxed_A": 1.51}, "free_atom_moment_muB": {"r²SCAN+rVV10": 0.0, "HSE06+rVV10": 0.0, "rev-vdW-DF2": 0.0, "RPBE": 0.0}, "energies": {"barrier_from_above_eV": {"r²SCAN+rVV10": 0.5, "HSE06+rVV10": 0.63, "rev-vdW-DF2": 0.63, "RPBE": 0.8}, "binding_energy_eV": {"r²SCAN+rVV10": 1.37, "HSE06+rVV10": 1.01, "rev-vdW-DF2": 1.17, "RPBE": 0.51}, "top_over_the_free_atom_eV": {"r²SCAN+rVV10": -0.87, "HSE06+rVV10": -0.38, "rev-vdW-DF2": -0.54, "RPBE": 0.29}, "deepest_minimum_over_the_solid_metal_eV": {"r²SCAN+rVV10": 3.07}, "top_over_the_solid_metal_eV": {"r²SCAN+rVV10": 3.57}, "deepest_minimum_over_an_adatom_on_the_perfect_sheet_eV": {"r²SCAN+rVV10": -0.07, "HSE06+rVV10": -0.02, "rev-vdW-DF2": -0.06, "RPBE": -0.04}, "top_over_an_adatom_on_the_perfect_sheet_eV": {"r²SCAN+rVV10": 0.43, "HSE06+rVV10": 0.61, "rev-vdW-DF2": 0.57, "RPBE": 0.76}}, "agreement": {"barrier_from_above": "The 4 functionals span 0.30 eV (60% of r²SCAN+rVV10's value), and agree on the sign.", "binding_energy": "The 4 functionals span 0.86 eV (63% of r²SCAN+rVV10's value), and agree on the sign.", "top_over_the_free_atom": "The 4 functionals span 1.16 eV (133% of r²SCAN+rVV10's value), and differ in sign."}, "rates": {"about": "log₁₀ of the passages a second of an atom at the upper landing, by Arrhenius's law with an assumed, and not calculated, attempt frequency of 10¹³ per second. It leaves out getting away on the far side, and the atom's leaving by easier ways.", "at_100_C": {"r²SCAN+rVV10": 6.2, "HSE06+rVV10": 4.5, "rev-vdW-DF2": 4.5, "RPBE": 2.2, "spread_in_decades": 4.1}, "at_400_C": {"r²SCAN+rVV10": 9.3, "HSE06+rVV10": 8.3, "rev-vdW-DF2": 8.3, "RPBE": 7.0, "spread_in_decades": 2.2}}, "landing_from_above": {"height_A": 1.96, "nearest_neighbours_A": {"H": [2.14], "N": [2.17], "B": [2.33]}, "guest_hirshfeld_moment_muB": 0.0, "guest_bader_charge_e": 0.02, "largest_move_of_a_sheet_atom_A": 0.15, "cell_moment_muB": {"r²SCAN+rVV10": 0.0, "HSE06+rVV10": 0.0, "rev-vdW-DF2": 0.0, "RPBE": 0.0}, "highest_filled_and_lowest_empty_level_from_the_upper_vacuum_eV": {"r²SCAN+rVV10": [-4.76, -2.71], "HSE06+rVV10": [-5.4, -2.41]}}, "top_of_the_path": {"height_A": -0.0, "nearest_neighbours_A": {"H": [2.0, 2.0, 2.06, 2.07], "N": [2.53, 2.53]}, "guest_hirshfeld_moment_muB": 0.0, "guest_bader_charge_e": 0.02, "largest_move_of_a_sheet_atom_A": 0.38, "cell_moment_muB": {"r²SCAN+rVV10": 0.0, "HSE06+rVV10": 0.0, "rev-vdW-DF2": 0.0, "RPBE": 0.0}, "highest_filled_and_lowest_empty_level_from_the_upper_vacuum_eV": {"r²SCAN+rVV10": [-4.57, -2.23], "HSE06+rVV10": [-5.4, -1.92]}, "energy_of_bending_the_sheet_alone_eV": 0.21}, "path": {"about": "From above to below, in r²SCAN+rVV10. Energies count from the landing from above, and the images' include the smearing's entropy.", "steps": [{"minimum_eV": 0.0, "height_A": 1.96, "nearest_neighbours_A": {"H": [2.14], "N": [2.17], "B": [2.33]}}, {"hop": "climbed", "top_eV": 0.5, "images_height_A": [1.96, 1.61, 0.97, -0.0, -0.65, -1.35, -1.78, -1.96], "images_eV": [0.0, 0.08, 0.41, 0.5, 0.46, 0.23, 0.03, 0.0], "images_cell_moment_muB": [0, 0, 0, 0, 0, 0, 0, 0]}, {"minimum_eV": 0.0, "height_A": -1.96, "nearest_neighbours_A": {"H": [2.14], "N": [2.17], "B": [2.33]}}], "crosses_this_far_from_the_axis_A": 0.3}, "structures": {"about": "Cartesian positions in Å, from r²SCAN+rVV10, of the guest and of 24 of the sheet's atoms about its way.", "cell": [[14.996, 0.0, 0.0], [-7.498, 12.987, 0.0], [0.0, 0.0, 14.0]], "empty": ["B -2.49 2.89 -0.25", "N -1.26 2.27 -0.64", "B 1.25 -3.62 0.19", "N 1.32 -2.20 0.01", "N 2.57 -0.04 -0.01", "B 0.00 2.96 -0.64", "N 1.26 2.33 -0.90", "N 0.00 4.36 -0.31", "B 2.54 -1.47 0.00", "B 3.76 0.72 -0.18", "B 2.51 2.92 -0.52", "N -3.78 -2.18 0.30", "B -3.75 0.71 0.24", "N -2.59 -0.04 0.63", "N -3.72 2.15 -0.01", "B -1.27 -3.64 0.52", "B -2.57 -1.48 0.64", "N -1.39 -2.25 0.89", "H -0.58 -1.79 1.28", "H -1.76 0.47 0.88", "H -1.28 1.29 -0.89", "H 1.27 1.40 -1.28", "H 1.71 0.46 0.17", "H 0.46 -1.71 -0.17"], "landing_from_above": ["Pd -0.48 2.06 1.51", "B -2.49 2.88 -0.11", "N -1.24 2.23 -0.51", "B 1.25 -3.61 0.22", "N 1.32 -2.19 0.08", "N 2.56 -0.03 0.02", "B 0.03 2.94 -0.58", "N 1.28 2.33 -0.98", "N 0.01 4.37 -0.35", "B 2.54 -1.45 0.04", "B 3.76 0.73 -0.19", "B 2.53 2.93 -0.58", "N -3.78 -2.19 0.30", "B -3.76 0.70 0.31", "N -2.62 -0.06 0.71", "N -3.72 2.14 0.09", "B -1.28 -3.64 0.53", "B -2.58 -1.49 0.68", "N -1.40 -2.27 0.94", "H -0.61 -1.80 1.34", "H -1.78 0.44 1.02", "H -1.30 1.27 -0.84", "H 1.29 1.38 -1.28", "H 1.71 0.47 0.23", "H 0.46 -1.69 -0.07"], "top_of_the_path": ["Pd -0.26 0.15 0.00", "B -2.49 2.90 -0.29", "N -1.28 2.32 -0.82", "B 1.26 -3.62 0.25", "N 1.33 -2.21 0.07", "N 2.58 -0.05 -0.06", "B 0.00 2.99 -0.76", "N 1.26 2.37 -1.05", "N 0.01 4.37 -0.35", "B 2.55 -1.47 0.00", "B 3.77 0.72 -0.25", "B 2.52 2.93 -0.61", "N -3.78 -2.19 0.35", "B -3.76 0.71 0.29", "N -2.65 -0.05 0.81", "N -3.70 2.14 0.00", "B -1.28 -3.65 0.61", "B -2.59 -1.49 0.76", "N -1.42 -2.28 1.05", "H -0.60 -1.81 1.42", "H -1.88 0.47 1.25", "H -1.35 1.39 -1.25", "H 1.26 1.43 -1.42", "H 1.71 0.46 0.14", "H 0.46 -1.71 -0.13"]}, "run_times": ["relaxation with r²SCAN+rVV10 in our DFT code (2 atoms): 4 s on 8 vCPUs (AMD EPYC).", "starting structures, relaxed by the learned potential PET-MAD-S 1.6 (74 atoms): 88 s on 4 vCPUs (AMD EPYC).", "r²SCAN+rVV10 relaxations in our DFT code, with searches for lower electronic states, 18 runs (74 to 75 atoms): 35 to 152 s each on 16 vCPUs (AMD EPYC, Intel Xeon).", "a search for resting places and paths, by the learned potential PET-MAD-S 1.6 (75 atoms): 293 s on 8 vCPUs (Intel Xeon).", "r²SCAN+rVV10 climbing elastic band in our DFT code, with a search for lower electronic states at its top (75 atoms): 199 s on 16 vCPUs (AMD EPYC).", "single points in our DFT code, with searches for lower electronic states, by r²SCAN+rVV10, rev-vdW-DF2, RPBE, 4 runs (1 to 75 atoms): 43 to 225 s each on 16 vCPUs (AMD EPYC, Intel Xeon).", "HSE06+rVV10 single point in our DFT code, started from r²SCAN+rVV10's, with searches for lower electronic states, 4 runs (1 to 75 atoms): 18 to 24 s each on one H200.", "single points in our DFT code, with searches for lower electronic states, by r²SCAN+rVV10 (74 atoms): 27 s on 16 vCPUs (AMD EPYC).", "r²SCAN+rVV10 relaxation of the solid metal in our DFT code (1 atoms): 19 s on 8 vCPUs (AMD EPYC)."]}